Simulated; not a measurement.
{"formula": "LiNiPO4", "space_group": "Cmcm", "property": "infrared spectrum", "method": {"name": "r²SCAN+U (U = 2.4 eV on Ni), from the harmonic vibrations at Γ and the Born charges, with those charges from Berry phases, and with the electronic permittivity in HSE06", "program": "dft", "known_error": "In our tests of r²SCAN on 200 measured infrared and Raman lines of 41 crystals, half of the frequencies were within 1.6% and nine in ten within 7%, soft ones worst, but no intensity was compared with a measurement; none of those tests was on a magnet."}, "notes": ["In our tests HSE06's electronic permittivity was 5% below the measured one in MnO, and 7 to 25% below PBEsol+U's in four oxides.", "By symmetry, the optical modes are 6Ag + 5B1g + 2B2g + 5B3g, seen in Raman spectra alone; 6B1u + 7B2u + 5B3u, seen in infrared spectra alone; and 3Au, seen in neither.", "Only a few kinds of bond are examined in naming a mode's motion, so it may also stretch others.", "The lines are at their harmonic, transverse frequencies. Stability away from Γ wasn't calculated. Intensities are areas, averaged over directions and for a mole of the formula as it's written. A relative one has the largest as 100, and is null where symmetry forbids the line. Brackets give the direction of the field that is absorbed. Only the main shares of the kinetic energy are given.", "The remaining notes are on the crystal's structure and ground state.", "The measured crystal that matches it was made under high pressure, and may be only metastable at normal pressure.", "In our tests on oxides of divalent Mn or Ni, the gap in r²SCAN with a U was mostly too narrow, by up to 1.8 eV.", "r²SCAN+U can choose the wrong magnetic order, or give one to a crystal that really has none."], "structure": {"cell": {"a": 5.376, "b": 8.143, "c": 6.11}, "sites": [["Li", "4c", 0, 0.3295, 0.25], ["Ni", "4a", 0, 0, 0], ["P", "4c", 0, 0.6491, 0.25], ["O", "8f", 0, 0.2462, 0.5443], ["O", "8g", 0.2308, 0.531, 0.25]], "relaxed_in": "r²SCAN+U (U = 2.4 eV on Ni)", "starting_structure": "a measured one from the Crystallography Open Database"}, "values": {"infrared_active_lines": 18, "strongest_line_cm-1": 909, "its_intensity_km_per_mol": 1139, "total_intensity_km_per_mol": 4565, "highest_polar_longitudinal_frequency_cm-1": 1187, "lines": [{"frequency_cm-1": 145, "symmetry": "B3g", "relative_intensity": null, "raman_active": true, "kinetic_energy": "O 58%, P 30%", "motion": "shifts PO₄ groups"}, {"frequency_cm-1": 173, "symmetry": "Au", "relative_intensity": null, "raman_active": false, "kinetic_energy": "Ni 100%"}, {"frequency_cm-1": 184, "symmetry": "B3u (∥ a)", "relative_intensity": 23, "raman_active": false, "kinetic_energy": "O 58%, Li 23%, Ni 16%"}, {"frequency_cm-1": 188, "symmetry": "B1g", "relative_intensity": null, "raman_active": true, "kinetic_energy": "O 51%, Li 43%"}, {"frequency_cm-1": 194, "symmetry": "B1u (∥ c)", "relative_intensity": 0, "raman_active": false, "kinetic_energy": "Ni 73%, O 25%"}, {"frequency_cm-1": 219, "symmetry": "B1u (∥ c)", "relative_intensity": 5, "raman_active": false, "kinetic_energy": "Ni 66%, O 17%"}, {"frequency_cm-1": 220, "symmetry": "Au", "relative_intensity": null, "raman_active": false, "kinetic_energy": "O 100%", "motion": "turns PO₄ groups"}, {"frequency_cm-1": 249, "symmetry": "B1g", "relative_intensity": null, "raman_active": true, "kinetic_energy": "Li 57%, O 41%"}, {"frequency_cm-1": 249, "symmetry": "B3u (∥ a)", "relative_intensity": 4, "raman_active": false, "kinetic_energy": "Li 71%, O 18%"}, {"frequency_cm-1": 252, "symmetry": "Ag", "relative_intensity": null, "raman_active": true, "kinetic_energy": "O 62%, P 33%", "motion": "shifts PO₄ groups"}, {"frequency_cm-1": 257, "symmetry": "B2u (∥ b)", "relative_intensity": 2, "raman_active": false, "kinetic_energy": "Ni 96%"}, {"frequency_cm-1": 260, "symmetry": "B1g", "relative_intensity": null, "raman_active": true, "kinetic_energy": "O 72%, P 28%", "motion": "shifts PO₄ groups"}, {"frequency_cm-1": 274, "symmetry": "B3u (∥ a)", "relative_intensity": 14, "raman_active": false, "kinetic_energy": "O 62%, Ni 34%", "motion": "stretches Ni–O"}, {"frequency_cm-1": 304, "symmetry": "B2g", "relative_intensity": null, "raman_active": true, "kinetic_energy": "O 100%", "motion": "turns PO₄ groups"}, {"frequency_cm-1": 322, "symmetry": "B2u (∥ b)", "relative_intensity": 13, "raman_active": false, "kinetic_energy": "Ni 63%, O 27%", "motion": "stretches Ni–O"}, {"frequency_cm-1": 363, "symmetry": "B1u (∥ c)", "relative_intensity": 10, "raman_active": false, "kinetic_energy": "O 74%, Ni 22%", "motion": "turns PO₄ groups"}, {"frequency_cm-1": 369, "symmetry": "B3g", "relative_intensity": null, "raman_active": true, "kinetic_energy": "O 84%", "motion": "turns PO₄ groups"}, {"frequency_cm-1": 377, "symmetry": "Ag", "relative_intensity": null, "raman_active": true, "kinetic_energy": "Li 85%"}, {"frequency_cm-1": 391, "symmetry": "B2u (∥ b)", "relative_intensity": 17, "raman_active": false, "kinetic_energy": "Li 85%"}, {"frequency_cm-1": 444, "symmetry": "Au", "relative_intensity": null, "raman_active": false, "kinetic_energy": "O 100%", "motion": "bends PO₄ groups"}, {"frequency_cm-1": 449, "symmetry": "B2g", "relative_intensity": null, "raman_active": true, "kinetic_energy": "O 100%", "motion": "bends PO₄ groups"}, {"frequency_cm-1": 456, "symmetry": "Ag", "relative_intensity": null, "raman_active": true, "kinetic_energy": "O 98%", "motion": "bends PO₄ groups"}, {"frequency_cm-1": 507, "symmetry": "B1u (∥ c)", "relative_intensity": 21, "raman_active": false, "kinetic_energy": "Li 86%"}, {"frequency_cm-1": 511, "symmetry": "B2u (∥ b)", "relative_intensity": 6, "raman_active": false, "kinetic_energy": "O 85%", "motion": "bends PO₄ groups"}, {"frequency_cm-1": 511, "symmetry": "B3g", "relative_intensity": null, "raman_active": true, "kinetic_energy": "Li 68%, O 31%"}, {"frequency_cm-1": 526, "symmetry": "B3u (∥ a)", "relative_intensity": 5, "raman_active": false, "kinetic_energy": "O 65%, P 32%", "motion": "bends PO₄ groups"}, {"frequency_cm-1": 553, "symmetry": "B1g", "relative_intensity": null, "raman_active": true, "kinetic_energy": "O 77%, P 23%", "motion": "bends PO₄ groups"}, {"frequency_cm-1": 594, "symmetry": "B2u (∥ b)", "relative_intensity": 18, "raman_active": false, "kinetic_energy": "O 73%, P 27%", "motion": "bends PO₄ groups"}, {"frequency_cm-1": 599, "symmetry": "B1u (∥ c)", "relative_intensity": 14, "raman_active": false, "kinetic_energy": "O 72%, P 25%", "motion": "bends PO₄ groups"}, {"frequency_cm-1": 620, "symmetry": "Ag", "relative_intensity": null, "raman_active": true, "kinetic_energy": "O 69%, P 22%", "motion": "bends PO₄ groups"}, {"frequency_cm-1": 642, "symmetry": "B3g", "relative_intensity": null, "raman_active": true, "kinetic_energy": "O 71%", "motion": "bends PO₄ groups"}, {"frequency_cm-1": 898, "symmetry": "B1g", "relative_intensity": null, "raman_active": true, "kinetic_energy": "O 59%, P 41%", "motion": "stretches P–O antisymmetrically"}, {"frequency_cm-1": 909, "symmetry": "B3u (∥ a)", "relative_intensity": 100, "raman_active": false, "kinetic_energy": "O 56%, P 43%", "motion": "stretches P–O antisymmetrically"}, {"frequency_cm-1": 916, "symmetry": "B2u (∥ b)", "relative_intensity": 18, "raman_active": false, "kinetic_energy": "O 89%", "motion": "stretches P–O"}, {"frequency_cm-1": 928, "symmetry": "Ag", "relative_intensity": null, "raman_active": true, "kinetic_energy": "O 89%", "motion": "stretches P–O"}, {"frequency_cm-1": 1052, "symmetry": "Ag", "relative_intensity": null, "raman_active": true, "kinetic_energy": "O 68%, P 32%", "motion": "stretches P–O antisymmetrically"}, {"frequency_cm-1": 1065, "symmetry": "B2u (∥ b)", "relative_intensity": 64, "raman_active": false, "kinetic_energy": "O 70%, P 30%", "motion": "stretches P–O antisymmetrically"}, {"frequency_cm-1": 1092, "symmetry": "B1u (∥ c)", "relative_intensity": 66, "raman_active": false, "kinetic_energy": "O 60%, P 40%", "motion": "stretches P–O antisymmetrically"}, {"frequency_cm-1": 1146, "symmetry": "B3g", "relative_intensity": null, "raman_active": true, "kinetic_energy": "O 56%, P 44%", "motion": "stretches P–O antisymmetrically"}]}, "ground_state": {"method": "r²SCAN+U", "program": "dft", "energy_above_hull_meV_per_atom": 0, "magnetic_order": "antiferromagnetic"}, "notes_on_the_results": {"notes": ["The Born charges, as means over directions and each element's atoms, are 1.12 for Li, 2.23 for Ni, 3.63 for P and −1.74 for O. A line's dipole needn't follow from the mean Born charges, since their principal values run from −2.82 to −1.15 for O."]}, "run_times": {"this_property": ["r²SCAN+U finite-difference Γ-point phonons with their ground state (28 atoms, 36 k-points, spin-polarised): 2.3 min on 16 vCPUs (AMD EPYC).", "r²SCAN+U single point with Berry-phase polarisation, 17 runs (28 atoms, 60 k-points, spin-polarised): 7 to 45 s each on 16 vCPUs, summing to 6.8 min.", "HSE06 single point (28 atoms, 12 k-points, spin-polarised): 18 s on 16 vCPUs (AMD EPYC).", "HSE06 DFPT permittivity and Born charges with their ground state (28 atoms, 12 k-points, further k-points of its own for the field's response, spin-polarised): 3.2 min on 16 vCPUs (AMD EPYC).", "Together these used 3.4 vCPU-hours."]}}